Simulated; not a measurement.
{"formula": "BaLaMg4Pt2", "space_group": "Amm2", "property": "orbital make-up of the electronic states", "method": {"name": "r²SCAN, with Löwdin's projections of the states", "program": "our DFT code", "known_error": "In our tests on 61 crystals, our DFT code and VASP agreed within 0.05 eV on a centre and 1 point on a share nine times in ten, but another choice of orbitals often changes a share by 10 to 60% of itself, and typically moves a centre by 0.1 eV, or by 0.3 for an early metal's d and 0.7 for a metal's p."}, "notes": ["Our DFT code projects the states on free atoms' orbitals, made orthogonal by Löwdin's method, and our own script averages over energy, so counts and shares are approximate.", "A shell's centre is the mean energy of the middle 80% of its filled states, over all its element's atoms, and its marks are the means around their 10% and 90% points. Its count includes its share of the bonds, so a formally empty shell has one too.", "Energies are from the Fermi level, and states are counted down to −12 eV, or −17 for Ba 5p and La 5d. A shell may have gaps between its marks, so its centre is a mean and needn't be a level. Weight in a distant band can pull a mark far out, and the centre too.", "Densities of states are of both spins, and are converged to about 5%, except beside narrow peaks and in dips. Those at the Fermi level are averaged over about 0.1 eV, so beside a steep edge they take in its tail.", "The empty d shell of Ba is projected on for the shares, and not for the counts.", "The d shells of Ba and La are wide enough to take in part of the neighbours' states, so their weight in the filled states and at the Fermi level can be too high.", "The f shell of La is empty in the free atom, so its count is mixed in from other states, and its weight in the filled states and at the Fermi level depends much on the projection.", "These states are calculated without spin–orbit coupling, which would split Ba 5p and Pt 5d."], "caution": "Some of these results are doubtful; see the notes after them.", "structure": {"cell": {"a": 8.299, "b": 4.327, "c": 11.04}, "sites": [["Ba", "2a", 0, 0, 0], ["La", "2b", 0.5, 0, 0.1156], ["Mg", "4c", 0.1946, 0, 0.721], ["Mg", "4c", 0.3115, 0, 0.3928], ["Pt", "2a", 0, 0, 0.2788], ["Pt", "2b", 0.5, 0, 0.8285]], "relaxed_in": "r²SCAN", "starting_structure": "a calculated one from the Open Quantum Materials Database"}, "values": {"filled_shells": {"Ba 5p": {"electrons_per_atom": 6.0, "centre_eV": -13.64, "lower_mark_eV": -13.8, "upper_mark_eV": -13.3}, "La 5d": {"electrons_per_atom": 2.6, "centre_eV": -1.86, "lower_mark_eV": -4.3, "upper_mark_eV": -0.2}, "La 4f": {"electrons_per_atom": 0.2, "centre_eV": -1.52, "lower_mark_eV": -3.6, "upper_mark_eV": -0.1}, "Pt 5d": {"electrons_per_atom": 9.4, "centre_eV": -3.25, "lower_mark_eV": -3.9, "upper_mark_eV": -2.5}}, "states_at_the_fermi_level_per_eV_per_atom": 0.57, "mean_states_per_eV_per_atom_in_ranges_from_the_fermi_level": {"−1.5 to 0 eV": 0.44, "−0.3 to 0 eV": 0.62, "0 to 0.3 eV": 0.47, "0 to 1.5 eV": 0.57}, "shares_at_the_fermi_level_percent": {"La 5d": 26, "Ba 5d": 19, "Pt 5d": 6, "La 4f": 3, "the rest": 46}, "states_at_the_fermi_level_per_eV_per_atom_of_its_element": {"Ba 5d": 0.85, "La 5d": 1.18, "La 4f": 0.15, "Pt 5d": 0.15}}, "ground_state": {"method": "r²SCAN", "program": "our DFT code", "energy_above_hull_meV_per_atom": 28, "magnetic_order": "none"}, "notes_on_the_results": {"notes": ["Within 1.5 eV of the Fermi level the density of states, per eV and atom and averaged over about 0.1 eV, is highest (0.71) at +1.20 eV. Within 1.5 eV of the Fermi level it is lowest (0.22) at −1.45 eV.", "The rest of the states lies in shells that aren't named, such as most elements' outer s, or in no orbital, as between the atoms. At the Fermi level it is so large that the named shells are a poor description. Most metals' empty p shells aren't projected on, so their neighbours' counts and shares take in part of that weight."]}, "run_times": {"this_property": ["Our DFT code, r²SCAN single point with density of states, 2 runs (8 atoms, 405 k-points, 2,048-point k-mesh for the density of states): 50 to 54 s each on 16 vCPUs (AMD EPYC).", "Of these, the runs added for the analysis of the shells (methods run: r²SCAN) used 13 vCPU-minutes.", "Of these, the runs added for the analysis of the Fermi level (methods run: r²SCAN) used 14 vCPU-minutes.", "A calculation may also rest on runs that weren't added for it."]}}